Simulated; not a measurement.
{"formula": "CaGa2SiO6", "space_group": "C2/c", "property": "elastic stiffness", "method": {"name": "r²SCAN, from the stresses under small strains with the atoms relaxed, at 0 K", "program": "dft", "known_error": "In our tests of r²SCAN on semiconductors and insulators without moments, the bulk modulus was typically 6% from the measured one (167 crystals), and the shear modulus 4%, mostly too high (57)."}, "notes": ["The remaining notes are on the crystal's structure and ground state.", "The gap in r²SCAN is typically 20 to 30% too narrow, by our tests."], "caution": "Some of these results are doubtful; see the notes after them.", "structure": {"cell": {"a": 10.602, "b": 8.864, "c": 6.085, "beta": 117.8}, "sites": [["Ca", "4e", 0, 0.1877, 0.25], ["Ga", "8f", 0.1972, 0.4415, 0.1683], ["Si", "4e", 0, 0.8196, 0.25], ["O", "8f", 0.0968, 0.2723, 0.0009], ["O", "8f", 0.1048, 0.077, 0.6838], ["O", "8f", 0.1604, 0.4145, 0.4331]], "relaxed_in": "r²SCAN", "starting_structure": "a calculated one from the Alexandria database"}, "values": {"bulk_modulus_GPa": null, "shear_modulus_GPa": null, "young_modulus_GPa": null, "poisson_ratio": null, "elastically_stable": null, "elastic_constants_GPa": null, "density_g_per_cm3": 3.99}, "ground_state": {"method": "r²SCAN", "program": "dft", "energy_above_hull_meV_per_atom": 73, "magnetic_order": "none"}, "notes_on_the_results": {"notes": ["A strain of about 1% moves atoms by up to 0.29 Å, too far for the stresses to be taken as linear in it, so there are no reliable elastic constants. The crystal is very soft along that motion, or unstable. Atoms of the site O3, counting that element's sites in the structure's order, move furthest, one of them roughly along [101], under the strain ε₅ = −1.5%, ε₆ = +1.5% (x along a and y in the plane of a and b).", "A linear fit to the stresses all the same gives, in GPa, C₁₁ = 96.2, C₁₂ = 37.0, C₁₃ = 39.5, C₂₂ = 103, C₂₃ = 73.6, C₃₃ = 191, C₄₄ = 17.7, C₅₅ = 47.8, C₆₆ = −7.2, C₁₅ = 0.2, C₂₅ = 10.8, C₃₅ = −11.5, C₄₆ = −33.8 (atoms relaxed under strains of about 1%, x along a and y in the plane of a and b). By those the crystal would be mechanically unstable, but such a fit can't show that it is. These numbers may be far off, and don't count as results."]}, "run_times": {"this_property": ["r²SCAN relaxation in a fixed cell for the elastic constants, 8 runs (20 atoms, 75 k-points): from 12 s (5 steps) to 34 s (8 steps) on 16 vCPUs (AMD EPYC), summing to 3.0 min."]}}